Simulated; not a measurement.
{"formula": "K4Nb2OS10", "space_group": "Pca2_1", "property": "band gap", "method": {"name": "HSE06, without phonons or spin–orbit coupling, but for the values that name the coupling", "program": "dft", "known_error": "In our tests on 25 oxides of early transition metals to which it gave 2 to 4 eV, HSE06 missed the measured gap, mostly an edge of absorption, by 0.4 eV on average, and was usually too wide."}, "notes": ["Coordinates of k are in the reciprocal axes of the conventional cell."], "values": {"band_gap_eV": 2.47, "gap_type": "direct", "valence_top_at": "zone-boundary point k = (0, 0.5, 0)", "conduction_bottom_at": "zone-boundary point k = (0, 0.5, 0)", "least_direct_gap_eV": 2.47, "band_gap_with_spin_orbit_eV": 2.47}, "structure": {"cell": {"a": 12.583, "b": 7.475, "c": 17.723}, "sites": [["K", "4a", 0.0576, 0.2099, 0], ["K", "4a", 0.1004, 0.1393, 0.3], ["K", "4a", 0.2387, 0.6588, 0.365], ["K", "4a", 0.2384, 0.8156, 0.1372], ["Nb", "4a", 0.0374, 0.2589, 0.7314], ["Nb", "4a", 0.1041, 0.2168, 0.5393], ["O", "4a", 0.0858, 0.7705, 0.2767], ["S", "4a", 0.0058, 0.0269, 0.6323], ["S", "4a", 0.0108, 0.5297, 0.1287], ["S", "4a", 0.0465, 0.4158, 0.4338], ["S", "4a", 0.0649, 0.5851, 0.7208], ["S", "4a", 0.0697, 0.7517, 0.9779], ["S", "4a", 0.1486, 0.0203, 0.7893], ["S", "4a", 0.1602, 0.2676, 0.8417], ["S", "4a", 0.1794, 0.9907, 0.474], ["S", "4a", 0.2342, 0.2522, 0.6451], ["S", "4a", 0.2454, 0.4341, 0.5573]], "relaxed_in": "r²SCAN+rVV10", "starting_structure": "a calculated one from the Materials Project"}, "ground_state": {"method": "r²SCAN+rVV10", "program": "dft", "energy_above_hull_meV_per_atom": 6, "band_gap_eV": 1.77, "magnetic_order": "none"}, "notes_on_the_results": {"notes": ["Spin–orbit coupling doesn't change the gap in r²SCAN on this structure, and so is taken not to change HSE06's."]}, "run_times": {"this_property": ["HSE06 single point with band energies (68 atoms, 4 k-points, bands at 6 k-points): 4.6 min on 32 vCPUs (Intel Xeon).", "r²SCAN single point, 2 runs (68 atoms): 11 s (8 k-points) and 34 s (45 k-points) on 16 vCPUs (AMD EPYC).", "r²SCAN single point with band energies, 2 runs (68 atoms, 8 k-points): 42 s (bands at 19 k-points) and 46 s (bands at 28 k-points) on 16 vCPUs (AMD EPYC).", "r²SCAN+SOC single point with band energies (68 atoms, 8 k-points, with a search for the band edges over many further k-points): 34 min on 16 vCPUs (Intel Xeon).", "Together these used 12 vCPU-hours.", "Of these, the runs added for a study of the band edges with spin–orbit coupling (methods run: r²SCAN, r²SCAN+SOC) used 9.6 vCPU-hours.", "A calculation may also rest on runs that weren't added for it."]}}